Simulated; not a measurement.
{"formula": "MnP", "space_group": "Pnma", "property": "phonon-limited electrical resistivity", "method": {"name": "An attempt at harmonic phonons and their coupling to each spin's electrons by linear response in PBEsol, without spin–orbit coupling, and then at the Boltzmann equation with the spins held as they came out, whose result our own script scales to the converged plasma energies", "program": "dft"}, "notes": ["Magnons and disorder of the spins are left out. They add to the resistivity and mix the two spins' currents, the more so the nearer the ordering temperature is, which isn't calculated here.", "These numbers are for spins that are held in order, which can itself make directions differ. If the real crystal orders only below 300 K, or not at all, then at 300 K its current isn't polarised, and any disordered moments may scatter more than the phonons do.", "It's in PBEsol since the DFT code's linear response in r²SCAN doesn't take magnets.", "The remaining notes are on the crystal's structure and ground state.", "r²SCAN can give a metal moments that are too large, or that the real one lacks, and can choose the wrong order."], "caution": "Some of these results are doubtful; see the notes after them.", "values": {"resistivity_300K_microohm_cm": null}, "structure": {"cell": {"a": 5.222, "b": 3.216, "c": 5.877}, "sites": [["Mn", "4c", 0.0037, 0.25, 0.1969], ["P", "4c", 0.1868, 0.25, 0.57]], "relaxed_in": "r²SCAN", "starting_structure": "a measured one from the Crystallography Open Database"}, "measured": ["The measured Curie temperature is 290.5 K, by magnetisation measurements, on a single crystal (Zhigadlo et al., arXiv:1705.10491, 2017)."], "ground_state": {"method": "r²SCAN", "program": "dft", "energy_above_hull_meV_per_atom": 0, "magnetic_order": "antiferromagnetic"}, "notes_on_the_results": {"notes": ["No value is given. PBEsol loses or turns 46% of its moments, so the response would be of another state than the ground state's. Either state may be the real one.", "The run's numbers follow all the same. They may be far off.", "The DFT code relaxed the crystal again in PBEsol, starting from the ground state's magnetic order, where its volume is 7.5% smaller and its cell's proportions change by 4%. The moments within its atoms' spheres are 46% below the ground state's. Linear response gave its harmonic phonons and their coupling to each spin's electrons, on a mesh that stands for a supercell 12 Å wide.", "With the spins held as they came out, the Boltzmann equation gives a perfect crystal 225 μΩ cm from phonons at 300 K, as the inverse of its mean conductivity. Its principal values are 193, 232 and 259. The mean free path, weighted by the current, is 1.11 nm. That is so short that a real crystal's resistivity would begin to saturate.", "Carriers, in PBEsol: those of each spin have a plasma energy of 1.29 eV and 0.35 states per eV per atom, with λ = 0.66 and λ_tr = 0.69. λ_tr counts each collision by how much it turns the current.", "The two spins conduct alike along every direction, so the current isn't polarised.", "By Drude's formula, the resistivity is scaled from the plasma energies on the Fermi surface's mesh to the converged ones. On half as many points along each axis of that mesh, it differs by up to 6%. For a spin that carries much of the current, the density of states on the mesh for the Fermi surface is 4% below the converged one, so λ is probably about as much too low. The phonons' own mesh wasn't refined. At q = (0.25, 0, 0.25), q = (0.25, 0, −0.25), q = (0.25, 0.5, 0.25) and q = (0.25, 0.5, −0.25) in the reciprocal axes of the cell that is given, where a distortion would double the magnetic cell, the phonons are merely interpolated, so an instability there could be missed.", "The remaining notes are on the crystal's structure and ground state.", "In its magnetic order, a distortion shifts atoms by up to 0.02 Å, which is averaged out in the structure that is given."], "on_the_method": {"known_error": "It leaves out magnons and disorder of the spins, and in our tests it gave 0.24 to 0.79 times the measured resistivities of seven magnets that are ordered at 300 K, and Fe's current a polarisation of 21%, against 77% measured in a film (arXiv:2412.20531). Those runs had passed the checks that this one failed."}}, "run_times": {"this_property": ["PBEsol single point (16 atoms, 48 k-points, spin-polarised): 10 s on 4 vCPUs (AMD EPYC).", "PBEsol single point (16 atoms, 500 k-points, spin-polarised): 15 s on 16 vCPUs (AMD EPYC).", "PBEsol relaxation (16 atoms, 192 k-points, spin-polarised, 9 steps): 22 s on 16 vCPUs (AMD EPYC).", "PBEsol DFPT electron–phonon coupling with its ground state and Boltzmann resistivity (16 atoms, 216 k-points, 8-point q-mesh, 4,096-point fine k- and q-mesh, spin-polarised): 3.2 h on 60 vCPUs (Intel Xeon).", "Together these used 191 vCPU-hours."]}}